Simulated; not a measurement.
{"formula": "PtAu2Zn", "space_group": "P4/mmm", "property": "optical response and colour of a metal", "method": {"name": "r²SCAN", "program": "dft", "known_error": "In our tests on 21 metals, its reflectance near 633 nm missed the measured one by 4 percentage points in the median, but by 19 to 28 in copper, TiN and AuAl₂, and in an earlier test by 38 in VN."}, "notes": ["The spectrum is that of independent particles, without local fields or spin–orbit coupling. The free electrons' damping isn't calculated, but taken as 0.1 eV. The transitions between bands are smeared by 0.1 eV, and their lifetimes, which would smooth peaks and dips, are left out.", "A reflectance is a flat surface's at normal incidence, and the colour is that of its mirror reflection in daylight. They and ε are means over polarisations. The film is free-standing and has that mean ε, and the sunlight is AM1.5G. The sphere is far smaller than the wavelength, and a value for a range is a mean over photon energy. The dip is the lowest clear local minimum from 390 to 750 nm, and its place is only rough.", "r²SCAN puts the filled d bands of Au too high, so any transitions from them begin too low, in a true metal by some tenths of an eV.", "The lowest plasmon is taken as the first energy at which ε₁ rises through zero with an ε₂ under 2, or under 5 if that zero is sharp."], "values": {"unscreened_plasma_energy_of_free_electrons_eV": 5.0, "least_unscreened_plasma_energy_over_polarisations_eV": 3.73, "polarisation_of_plasmon_and_onset": "across c", "lowest_plasmon_eV": null, "interband_onset_eV": null, "reflectance_percent": {"450 nm": 59, "550 nm": 63, "633 nm": 59, "650 nm": 59}, "permittivity_at_633_nm": {"ε1": -2.4, "ε2": 25}, "dip_in_reflectance": {"wavelength_nm": 620, "reflectance_percent": 59}, "interband_ε2": {"0.5 eV": 68, "0.75 eV": 37, "1 eV": 28, "1.25 eV": 32, "1.5 eV": 30, "2 eV": 25, "3 eV": 10, "5 eV": 6.0}, "plasmonic_quality_−ε1/ε2_at_633_nm": 0.09, "colour_CIELAB": {"L*": 83, "a*": -4, "b*": 3, "C*": 5}, "sunlight_absorbed_by_an_opaque_piece_percent": 37, "daylight_through_a_10_nm_film_percent": 18, "width_of_hyperbolic_range_eV": 0.17, "absorption_of_a_small_sphere_in_water_um2_per_um3": {"400 to 700 nm": 16, "700 to 1350 nm": 4.3}, "mean_interband_ε2_from_800_to_2500_nm": 38}, "structure": {"cell": {"a": 3.96, "c": 4.053}, "sites": [["Pt", "1a", 0, 0, 0], ["Au", "2e", 0, 0.5, 0.5], ["Zn", "1c", 0.5, 0.5, 0]], "relaxed_in": "r²SCAN", "starting_structure": "a calculated one from the Alexandria database"}, "ground_state": {"method": "r²SCAN", "program": "dft", "energy_above_hull_meV_per_atom": 60, "magnetic_order": "none"}, "notes_on_the_results": {"notes": ["The free electrons' plasma energy is 5.00 eV (5.5 across c and 3.7 along c). The plasmon is given for light polarised across c, where the crystal conducts best. That polarisation's ε₁ first rises through zero at 6.48 eV, but with an ε₂ of 4.6 that is too damped to count as a plasmon. With such a loss a zero counts only if its width is under a fifth of its energy, and this one's width is more than that energy. That polarisation has no plasmon up to 24 eV.", "Up to 8 eV, the mean ε₂ of the transitions between bands has a local peak of 78 at 0.6 eV. For light polarised across c, the ε₂ of the transitions between bands is already over 1 at 0.3 eV, the lowest energy that is looked at, so no onset is given.", "At 633 nm, depending on the polarisation, it reflects 58% across c and 62% along c, a contrast of 4 points.", "The absorption of a small sphere of it in water has no strong, clear peak between 0.5 and 5 eV, but rises to 73 μm² per μm³ by 5 eV. The sphere's plasmon needs ε₁ near −3.5 and a small ε₂.", "From 0.72 eV to 0.89 eV the crystal is hyperbolic: ε₁ is negative for one polarisation and positive for another, and in both larger in size than ε₂. The loss matters least at 0.80 eV, where ε is −53 + 47i across c and 23 + 15i along c. Its lower end is set by the negative ε₁, and just beyond it ε is −70 + 71i across c. Its upper end is set by the negative ε₁, and just beyond it ε is −36 + 37i across c."]}, "run_times": {"this_property": ["r²SCAN single point with independent-particle optics (4 atoms, 896 k-points, 448-point k-mesh for the optics, 61 bands, k·p interpolation between the k-points): 35 s on 4 vCPUs (AMD EPYC)."]}}